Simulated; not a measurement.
{"formula": "Zn2PtO4", "space_group": "Imma", "property": "Bader charges", "method": {"name": "r²SCAN, with Bader's analysis of the density", "program": "our DFT code", "known_error": "In our tests on over 100 crystals, our DFT code's and VASP's mean charges of an element differed by 0.01 e in the median, and by about 0.3 e at most, in perchlorates, where our DFT code's match a calculation with all the electrons."}, "notes": ["Sites are numbered by element in the order of the structure's list, and are given only where an element's atoms differ by 0.05 e or more.", "A Bader charge is not an oxidation state: in a salt it's usually smaller, and in an alloy it also counts how the atoms share the space.", "Our own script averages the atoms' charges, and gives any maximum of the density on a bond between two like atoms of a non-metal or metalloid to those atoms.", "The values leave out spin–orbit coupling.", "The remaining notes are on the crystal's structure and ground state.", "The gap of an oxide of Zn, Cd, In or tetravalent Sn in r²SCAN is often half the real one."], "structure": {"cell": {"a": 5.882, "b": 6.129, "c": 8.672}, "sites": [["Zn", "4c", 0.25, 0.25, 0.25], ["Zn", "4e", 0, 0.25, 0.6487], ["Pt", "4a", 0, 0, 0], ["O", "8h", 0, 0.0183, 0.233], ["O", "8i", 0.2271, 0.25, 0.9989]], "relaxed_in": "r²SCAN", "starting_structure": "a calculated one from the Materials Project"}, "values": {"mean_charges_e": {"Zn": 1.35, "Pt": 1.59, "O": -1.07}, "charges_of_unlike_sites_e": {"O1": -1.14, "O2": -1.01}, "mean_basin_volumes_Å3": {"Zn": 9.8, "Pt": 12.4, "O": 11.5}}, "ground_state": {"method": "r²SCAN", "program": "our DFT code", "energy_above_hull_meV_per_atom": 13, "magnetic_order": "none"}, "notes_on_the_results": {"notes": ["The remaining notes are on the crystal's structure and ground state.", "The crystal lies 13 meV per atom above another structure of this formula, one built by analogy with a form of Zn₂TiO₄, in space group P4_322."]}, "run_times": {"this_property": ["Our DFT code, r²SCAN single point with Bader charges (14 atoms, 288 k-points): 24 s on 4 vCPUs (AMD EPYC)."]}}